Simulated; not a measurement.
{"formula": "Sr2NiSi3", "space_group": "Pmm2", "property": "relaxed structure and formation energy", "method": {"name": "r²SCAN", "program": "dft", "known_error": "On alloys and other crystals with few anions or none in our tests, it missed measured formation enthalpies by 0.05 eV per atom and volumes by 1.5% on average. Its competing phases and elements may have used any of our builds. Put on one zero, their energies agreed within 0.13 meV per atom in nine of ten, but about one magnetic run in fifty ended in another state."}, "notes": ["A learned potential took the relaxation's first steps, and DFT finished it. No distortion of lower symmetry was looked for, except any that an order of spins or orbitals brings, so the crystal may be unstable against one.", "The hull is built from a list of measured and predicted phases of these elements, in the same method. Most of those were relaxed by a learned potential and then loosely by DFT, which in a few left the potential's cell as it was.", "In our tests the cohesive energies of 22 transition metals missed by 0.4 eV per atom on average, and a compound carries its elements' errors in proportion.", "The states at the Fermi level are averaged over about 0.1 eV.", "A label such as Sr1 counts that element's sites, in the structure's order.", "The formation energy is relative to fcc Sr (ferromagnetic in r²SCAN, unlike the real metal; the moments lower that metal by about 8 meV per Sr atom), ferromagnetic fcc Ni and diamond Si."], "values": {"formation_energy_eV_per_atom": -0.542, "energy_above_hull_meV_per_atom": 23, "cohesive_energy_eV_per_atom": 4.25, "band_gap_eV": 0.0, "states_at_fermi_level_per_eV_per_atom": 0.35, "unenhanced_sommerfeld_coefficient_mJ_per_K2_per_mol_of_atoms": 0.82, "density_g_per_cm3": 3.97, "volume_Å3_per_atom": 22.16, "magnetic_order": "none", "dimensions_of_bonding": 3, "is_polar": true, "nearest_neighbours_Å": {"Ni–Si": 2.26, "Si–Si": 2.4, "Sr–Si": 3.27}, "neighbours": {"Sr1": "10 Si (4 at 3.29, 4 at 3.32 and 2 at 3.46 Å), 2 Ni at 3.33 Å and 6 Sr (2 at 3.95, 2 at 4.02 and 2 at 4.14 Å)", "Sr2": "8 Si (6 at 3.27 and 2 at 3.42 Å), 4 Ni at 3.29 Å and 6 Sr (2 at 3.95, 2 at 4.02 and 2 at 4.14 Å)", "Ni": "3 Si (2 at 2.26 and 1 at 2.27 Å) and 6 Sr (4 at 3.29 and 2 at 3.33 Å)", "Si1": "1 Ni at 2.27 Å, 2 Si at 2.40 Å and 6 Sr (4 at 3.27 and 2 at 3.46 Å)", "Si2": "2 Ni at 2.26 Å, 1 Si at 2.40 Å and 6 Sr (2 at 3.27 and 4 at 3.32 Å)", "Si3": "3 Si at 2.40 Å and 6 Sr (4 at 3.29 and 2 at 3.42 Å)"}, "shortest_distances_of_other_pairs_Å": {"Ni–Ni": 3.95}, "lowest_mixture_of_other_formulas": [{"formula": "SrNiSi2", "space_group": "R-3m", "share_of_atoms": 0.667, "formation_energy_eV_per_atom": -0.574, "structure_is_from": "Alexandria"}, {"formula": "SrSi", "space_group": "Cmcm", "share_of_atoms": 0.333, "formation_energy_eV_per_atom": -0.547, "structure_is_from": "the Materials Project"}], "energy_above_that_mixture_meV_per_atom": 23}, "structure": {"cell": {"a": 3.946, "b": 4.718, "c": 7.142}, "sites": [["Sr", "1a", 0, 0, 0], ["Sr", "1c", 0.5, 0, 0.4905], ["Ni", "1b", 0, 0.5, 0.3282], ["Si", "1b", 0, 0.5, 0.6458], ["Si", "1d", 0.5, 0.5, 0.1742], ["Si", "1d", 0.5, 0.5, 0.8378]], "relaxed_in": "r²SCAN", "before_relaxation": {"source": "a calculated one from the Alexandria database", "space_group": "Pmm2", "cell": {"a": 3.963, "b": 4.72, "c": 7.177}, "sites": [["Sr", "1a", 0, 0, 0], ["Sr", "1c", 0.5, 0, 0.4918], ["Ni", "1b", 0, 0.5, 0.3299], ["Si", "1b", 0, 0.5, 0.6487], ["Si", "1d", 0.5, 0.5, 0.1733], ["Si", "1d", 0.5, 0.5, 0.8394]]}}, "notes_on_the_results": {"notes": ["Another structure of this formula, one from Alexandria in space group Fmmm, lies 19 meV per atom below the crystal. That structure has a formation energy of −0.560 eV per atom and 22.2 Å³ per atom, and is listed with 12 atoms in its primitive cell. On its own mesh of k-points, that structure's gap is zero in r²SCAN.", "No lower state came from starting with parallel or opposed spins."]}, "run_times": {"relaxation_and_ground_state": ["The learned potential PET-OMat, first guess at the structure, which DFT may not use (6 atoms): 9 s on 4 vCPUs (Intel Xeon).", "r²SCAN single point, 12 runs: from 7 s (6 atoms, 256 k-points, light settings) to 16 s (6 atoms, 630 k-points) on 4 vCPUs (AMD EPYC), summing to 2.4 min.", "r²SCAN relaxation (6 atoms, 280 k-points, 6 steps): 21 s on 4 vCPUs (AMD EPYC).", "r²SCAN relaxation (6 atoms, 630 k-points, 5 steps): 13 s on 16 vCPUs (Intel Xeon).", "r²SCAN single point with band energies (6 atoms, 336 k-points, bands at 294 k-points): 8 s on 16 vCPUs (AMD EPYC).", "Together these used 17 vCPU-minutes."]}}